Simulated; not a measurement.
{"formula": "Co3AuSb12", "space_group": "R-3", "property": "Mössbauer parameters", "of": {"nucleus": "197Au"}, "method": {"name": "r²SCAN+rVV10", "program": "dft", "known_error": "Those of linear gold(I) were 11 to 38% too small, and those of square-planar gold(III) up to 1.9 mm/s off, most of all where the measured one is near zero. These runs use the DFT code's usual PAW data, as the ground state did."}, "notes": ["The hyperfine field rests on the calculated magnetic order, leaves out its orbital and dipolar parts, which can be as large, and isn't given as a value. It has hardly been tested at this nucleus, and may be several times off.", "Spin–orbit coupling is left out, which can move the gradients at and beside Au and Sb. In our tests it moved some heavy elements' by next to nothing, and Bi's in Bi₂Se₃ by over half.", "The gradients are those of the magnetic state, whose order, uneven filling of the orbitals or slight distortion can give a site a gradient or an asymmetry that the structure's symmetry forbids.", "The line was fitted to shifts from −1.47 to +2.45 mm/s, so one outside that range may be further off.", "The remaining notes are on the crystal's structure and ground state.", "r²SCAN puts the magnetic metals Cr, Fe and Co too low in energy beside many of their compounds, so one that has been made can seem unstable, most of all where that element is among its competing phases."], "caution": "The crystal's structure or ground state is in some doubt; see the notes after the results.", "structure": {"cell": {"a": 13.046, "c": 7.914}, "sites": [["Co", "9d", 0.5, 0, 0.5], ["Au", "3b", 0, 0, 0.5], ["Sb", "18f", 0.0073, 0.1833, 0.3224], ["Sb", "18f", 0.0572, 0.7836, 0.115]], "relaxed_in": "r²SCAN+rVV10", "starting_structure": "a calculated one, made by putting other elements into a structure from the Materials Project or the Crystallography Open Database and relaxing it with the learned potential PET-OMat"}, "values": {"sites": {"Au": {"isomer_shift_mm_per_s": null, "quadrupole_splitting_mm_per_s": -0.15, "Vzz_1e21_V_per_m2": -1.38, "asymmetry": 0, "Vzz_axis": "along c", "contact_hyperfine_field_T": null}}}, "ground_state": {"method": "r²SCAN+rVV10", "program": "dft", "energy_above_hull_meV_per_atom": 49, "magnetic_order": "ferromagnetic", "kind_of_order_is_decided_in_this_method": false}, "notes_on_the_results": {"notes": ["The parameters are for atoms at rest. Velocities are for the γ ray of 77.3 keV. The splitting has the sign of eQVzz, for the ground level's tabulated quadrupole moment Q of +547 mb (Stone, IAEA, INDC(NDS)-0833, 2021).", "At Au the isomer shift comes out as +2.71 mm/s.", "At Au the calculation gives a contact hyperfine field of +3.3 T, counted as positive along the crystal's net spin moment.", "By Löwdin's projections in the DFT code, Au's d orbitals hold 9.52 electrons, and dxy + dx²−y² − (dxz + dyz)/2 − dz² is −0.04, with z along the axis of Vzz. These counts move charge from anions to cations, so they compare only between sites with like neighbours, and to about 0.03 electron. A positive imbalance makes Vzz more positive, but uneven p orbitals, which aren't counted, often outweigh it.", "The isomer shift is against a source in Pt, from the density at the nucleus by a straight line that is fitted to the measured shifts of 12 sites. It misses those by nearly a fifth of their range, so the shift isn't given as a value.", "The remaining notes are on the crystal's structure and ground state.", "The magnetic order is undecided, since the lowest states are too close to rank with confidence. DFT often gives a metal weak moments that the real one lacks, so this one's may not be real."]}, "run_times": {"this_property": ["r²SCAN+rVV10 single point with electric field gradients (16 atoms, 8×8×8 k-mesh, spin-polarised): 1.8 min on 16 vCPUs (Intel Xeon).", "r²SCAN+rVV10 single point with electric field gradients on a coarser k-mesh as a check (16 atoms, 256 k-points, spin-polarised): 64 s on 16 vCPUs (Intel Xeon).", "r²SCAN+rVV10 single point (16 atoms, 256 k-points, spin-polarised): 99 s on 16 vCPUs (AMD EPYC).", "Together these used 71 vCPU-minutes."]}}